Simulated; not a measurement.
{"material": "amorphous In₇₆Sn₂₄ oxide", "family": "amorphous oxide semiconductors", "design": {"base": "In", "second": "Sn", "second_percent": 24, "third": null, "third_percent": 0, "fourth": null, "fourth_percent": 0}, "nominal_atomic_percent": {"In": 29.01, "O": 61.83, "Sn": 9.16}, "method": "One cell of this glass, which learned potentials quenched from the melt and DFT then relaxed. One cell's values scatter about the glass's. Springs kept the hot anions from pairing. So fast a quench leaves more disorder than a real glass has, and the composition may really crystallise or unmix. VASP then calculated the cells in r²SCAN+rVV10 at one k-point, without spin. A cell counts as relaxed if no force is over 0.15 eV/Å. A learned potential proposes how the ions follow a strain or a field, and directions in which it slides are pinned. That can leave one cell's modulus a fifth too high. The moduli are Voigt's averages, an upper bound. Neighbours are counted within 1.32 times the cation's usual distance to its three nearest anions, and their means are over the cations. The mean bond length averages each kind of bond's median. The formation energy is from the elements' crystals and molecules, whose runs had their own cutoff and k-meshes, with no correction. The electrons' responses are plain r²SCAN's. ε∞ is from our DFT code, by perturbation theory on a 3×3×3 mesh, with the cells as VASP had relaxed them. The ions' part of κ is VASP's, with Born charges from a finite field at one k-point. The spectrum is VASP's, of independent electrons on a 3×3×3 mesh, with the empty bands raised by HSE06's shift. Tauc's line is fitted where α is 30,000 to 200,000 per cm, and no gap is given where it ends well below the cells' lowest transitions. The index is at 633 nm, from our DFT code's ε∞, with that spectrum's dispersion.", "check_against_measurements": {"summary": "Against measurements on dense films and bulk glasses of oxides and oxynitrides, this method's mean error, and its root-mean-square error in a change, were: density 1% low and 5% (45 cases); Young's modulus 18% low and 21% (29 cases); index 1% high and 3% (34 cases); dielectric constant κ 3% low and 37% (76 cases); Tauc gap 13% low and 23% (31 cases, and 1 with no value). Over amorphous materials of all sorts, they were 1% high and 2% for 50 bond lengths, and 1% high and 13% for 53 coordination numbers. No formation energy or thermal conductivity was compared. Those cases had ε∞ from VASP's finite field at one k-point, so the index and κ with our DFT code's ε∞ haven't been compared with measurements.", "properties": {"density": {"bar": "met", "least_change_taken_as_resolved": "12%"}, "Young's modulus": {"bar": "missed, with an error in a change of 21% (23% among films), against a bar of 11% and 64% for predicting no change", "least_change_taken_as_resolved": "26%"}, "refractive index": {"bar": "missed, with an error in a change of 4.1% among films, against a bar of 3.5% and 19% for predicting no change", "least_change_taken_as_resolved": "7%"}, "dielectric constant κ": {"bar": "missed, with an error in a change of 37% (45% among films), against a bar of 15% and 90% for predicting no change", "least_change_taken_as_resolved": "57%"}, "mean bond length": {"bar": "missed, with an error in a change of 2.7% among films, against a bar of 2% and 22% for predicting no change", "least_change_taken_as_resolved": "4%"}, "mean coordination number": {"bar": "missed, with an error in a change of 13% (15% among films), against a bar of 10% and 69% for predicting no change", "least_change_taken_as_resolved": "17%"}}}, "atoms_in_the_cell": {"In": 30, "O": 63, "Sn": 9}, "density_g_per_cm3": 6.649, "youngs_modulus_gpa": 93.905, "mean_coordination": 5.59, "mean_bond_length_angstrom": 2.123, "formation_energy_ev_per_atom": -1.736, "static_dielectric_constant": 15.946, "refractive_index": 2.19, "bulk_modulus_gpa": 100.634, "shear_modulus_gpa": 34.922, "electronic_dielectric_constant": 4.451, "hse06_gap_between_levels_at_gamma_ev": 2.077, "failures": [], "structure_from_the_learned_potential": {"cubic_cell_side_angstrom": 11.146, "positions_angstrom": {"In": [[2.73, 3.086, 9.827], [0.506, 9.244, 1.416], [6.778, 2.906, 3.772], [5.32, 5.537, 5.128], [2.884, 8.432, 3.804], [3.145, 11.014, 0.766], [8.739, 9.026, 7.074], [5.469, 8.755, 5.508], [8.931, 9.676, 3.691], [1.234, 2.137, 1.99], [5.85, 9.836, 10.652], [9.73, 6.534, 2.194], [3.208, 7.723, 0.006], [9.213, 0.303, 1.006], [10.165, 3.133, 10.916], [8.832, 5.672, 9.253], [8.558, 5.787, 5.457], [1.11, 10.22, 6.607], [5.782, 6.882, 8.403], [9.593, 1.327, 5.792], [1.823, 4.33, 4.429], [0.252, 0.234, 9.541], [10.813, 3.882, 7.761], [6.396, 7.525, 2.696], [7.385, 4.803, 0.832], [3.663, 0.919, 4.432], [3.651, 9.41, 8.341], [0.135, 8.268, 9.044], [2.58, 6.119, 7.615], [1.147, 5.37, 0.038]], "O": [[9.77, 1.18, 10.324], [1.208, 3.133, 0.125], [0.974, 2.12, 8.581], [10.788, 4.865, 1.505], [8.4, 8.176, 2.04], [7.021, 4.215, 5.705], [10.13, 2.22, 1.686], [2.036, 6.384, 4.742], [5.303, 0.388, 0.95], [6.173, 1.816, 6.714], [9.1, 2.594, 7.42], [8.774, 2.55, 4.317], [1.657, 9.939, 8.645], [0.522, 1.028, 6.071], [10.451, 10.002, 7.895], [4.282, 10.098, 4.046], [2.548, 9.015, 1.777], [5.612, 1.226, 3.816], [9.166, 7.787, 8.916], [6.287, 2.232, 9.29], [0.428, 2.87, 3.873], [0.082, 7.718, 2.942], [3.874, 1.293, 10.151], [2.887, 6.099, 1.15], [3.208, 0.43, 6.737], [3.773, 9.589, 10.527], [10.738, 4.767, 9.652], [8.896, 10.587, 5.607], [8.334, 4.851, 2.729], [5.118, 4.225, 3.566], [10.366, 5.459, 4.368], [10.412, 10.499, 2.475], [2.303, 5.062, 9.399], [1.184, 9.126, 4.895], [1.115, 7.461, 10.721], [9.469, 5.383, 7.243], [4.319, 3.693, 0.158], [8.284, 3.885, 10.405], [6.793, 8.217, 7.06], [6.604, 7.899, 10.116], [8.793, 6.436, 0.152], [5.766, 5.964, 1.378], [3.022, 2.716, 5.14], [9.518, 7.891, 5.4], [6.989, 6.674, 4.544], [6.923, 5.121, 8.463], [0.855, 7.301, 7.217], [7.835, 10.277, 10.926], [3.822, 7.389, 9.069], [3.669, 2.847, 7.946], [1.131, 0.103, 0.331], [5.587, 9.082, 1.571], [3.647, 8.644, 6.445], [6.694, 2.9, 1.5], [7.868, 0.135, 2.574], [2.709, 0.849, 2.555], [10.338, 9.28, 10.899], [4.608, 7.297, 3.988], [5.421, 10.513, 8.574], [4.525, 5.815, 6.96], [2.525, 3.872, 2.53], [6.84, 9.324, 4.072], [1.364, 4.176, 6.616]], "Sn": [[4.87, 1.227, 8.11], [5.578, 2.155, 0.018], [5.982, 10.687, 2.776], [0.265, 7.276, 5.052], [2.085, 2.203, 6.824], [7.169, 3.306, 7.578], [9.95, 3.685, 3.116], [8.486, 8.39, 10.876], [4.171, 4.753, 1.856]]}}, "structure_relaxed_by_dft": {"cubic_cell_side_angstrom": 11.13, "positions_angstrom": {"In": [[2.736, 3.08, 9.821], [0.5, 9.235, 1.416], [6.771, 2.894, 3.768], [5.302, 5.511, 5.119], [2.877, 8.413, 3.792], [3.139, 10.994, 0.775], [8.714, 9.034, 7.066], [5.457, 8.721, 5.498], [8.919, 9.67, 3.68], [1.219, 2.117, 1.983], [5.838, 9.834, 10.633], [9.704, 6.521, 2.191], [3.22, 7.718, 0.019], [9.199, 0.307, 0.994], [10.154, 3.125, 10.893], [8.811, 5.667, 9.24], [8.536, 5.785, 5.46], [1.12, 10.2, 6.592], [5.768, 6.864, 8.395], [9.606, 1.327, 5.774], [1.817, 4.32, 4.42], [0.26, 0.242, 9.522], [10.807, 3.872, 7.761], [6.383, 7.511, 2.686], [7.359, 4.786, 0.824], [3.66, 0.915, 4.435], [3.648, 9.402, 8.331], [0.131, 8.261, 9.027], [2.574, 6.115, 7.61], [1.14, 5.37, 0.033]], "O": [[9.75, 1.178, 10.288], [1.207, 3.124, 0.127], [0.984, 2.128, 8.574], [10.779, 4.857, 1.514], [8.385, 8.176, 2.023], [7.003, 4.201, 5.702], [10.097, 2.218, 1.68], [2.032, 6.377, 4.728], [5.291, 0.392, 0.959], [6.183, 1.798, 6.695], [9.101, 2.579, 7.409], [8.764, 2.545, 4.313], [1.657, 9.933, 8.639], [0.544, 1.031, 6.075], [10.436, 9.998, 7.872], [4.267, 10.08, 4.04], [2.543, 9.005, 1.771], [5.606, 1.222, 3.825], [9.148, 7.778, 8.904], [6.301, 2.21, 9.281], [0.425, 2.85, 3.877], [0.064, 7.717, 2.938], [3.873, 1.283, 10.13], [2.872, 6.096, 1.157], [3.225, 0.432, 6.746], [3.765, 9.588, 10.506], [10.718, 4.775, 9.641], [8.881, 10.579, 5.59], [8.313, 4.845, 2.721], [5.116, 4.213, 3.546], [10.349, 5.446, 4.367], [10.407, 10.506, 2.481], [2.3, 5.055, 9.387], [1.176, 9.114, 4.877], [1.122, 7.47, 10.706], [9.446, 5.356, 7.237], [4.332, 3.69, 0.155], [8.27, 3.864, 10.386], [6.784, 8.191, 7.051], [6.582, 7.89, 10.104], [8.767, 6.421, 0.154], [5.745, 5.956, 1.362], [3.036, 2.722, 5.136], [9.498, 7.881, 5.404], [6.969, 6.662, 4.538], [6.897, 5.101, 8.463], [0.848, 7.296, 7.201], [7.821, 10.274, 10.893], [3.813, 7.376, 9.066], [3.691, 2.857, 7.937], [1.123, 0.107, 0.339], [5.564, 9.066, 1.56], [3.624, 8.64, 6.431], [6.692, 2.881, 1.501], [7.849, 0.134, 2.555], [2.713, 0.857, 2.556], [10.314, 9.275, 10.886], [4.593, 7.271, 3.966], [5.432, 10.493, 8.548], [4.513, 5.818, 6.946], [2.515, 3.853, 2.522], [6.831, 9.308, 4.067], [1.368, 4.184, 6.609]], "Sn": [[4.876, 1.221, 8.092], [5.58, 2.142, 0.017], [5.967, 10.668, 2.78], [0.259, 7.267, 5.045], [2.103, 2.214, 6.823], [7.176, 3.29, 7.571], [9.936, 3.676, 3.111], [8.466, 8.381, 10.857], [4.154, 4.745, 1.854]]}}, "run_times": ["melt and quench on the learned potential PET-MAD-S 1.6, 2 runs (102 atoms): 2,707 to 4,583 s each on 16 vCPUs (Intel Xeon).", "r²SCAN response to a field in our DFT code, 4 runs (97 to 102 atoms): 30 to 34 s each on one H100."]}